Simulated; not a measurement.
{"formula": "Mg2Ni", "space_group": "P6_222", "property": "orbital make-up of the electronic states", "method": {"name": "r²SCAN, with Löwdin's projections of the states", "program": "our DFT code", "known_error": "In our tests on 61 crystals, our DFT code and VASP agreed within 0.05 eV on a centre and 1 point on a share nine times in ten, but another choice of orbitals often changes a share by 10 to 60% of itself, and typically moves a centre by 0.1 eV, or by 0.3 for an early metal's d and 0.7 for a metal's p."}, "notes": ["Our DFT code projects the states on free atoms' orbitals, made orthogonal by Löwdin's method, and our own script averages over energy, so counts and shares are approximate.", "A shell's centre is the mean energy of the middle 80% of its filled states, over all its element's atoms, and its marks are the means around their 10% and 90% points. Its count includes its share of the bonds, so a formally empty shell has one too.", "Energies are from the Fermi level, and states are counted down to −12 eV. A shell may have gaps between its marks, so its centre is a mean and needn't be a level. Weight in a distant band can pull a mark far out, and the centre too.", "Densities of states are of both spins, and are converged to about 5%, except beside narrow peaks and in dips. Those at the Fermi level are averaged over about 0.1 eV, so beside a steep edge they take in its tail."], "caution": "Some of these results are doubtful; see the notes after them.", "values": {"filled_shells": {"Ni 3d": {"electrons_per_atom": 9.1, "centre_eV": -1.54, "lower_mark_eV": -2.5, "upper_mark_eV": -0.7}}, "states_at_the_fermi_level_per_eV_per_atom": 0.47, "mean_states_per_eV_per_atom_in_ranges_from_the_fermi_level": {"−1.5 to 0 eV": 1.23, "−0.3 to 0 eV": 0.45, "0 to 0.3 eV": 0.45, "0 to 1.5 eV": 0.34}, "shares_at_the_fermi_level_percent": {"Ni 3d": 35, "the rest": 65}, "states_at_the_fermi_level_per_eV_per_atom_of_its_element": {"Ni 3d": 0.49}}, "structure": {"cell": {"a": 5.152, "c": 13.095}, "sites": [["Mg", "6f", 0.5, 0, 0.1157], ["Mg", "6i", 0.1644, 0.3288, 0], ["Ni", "3b", 0, 0, 0.5], ["Ni", "3d", 0.5, 0, 0.5]], "relaxed_in": "r²SCAN", "starting_structure": "a measured one from the Crystallography Open Database"}, "ground_state": {"method": "r²SCAN", "program": "our DFT code", "energy_above_hull_meV_per_atom": 0, "magnetic_order": "none"}, "notes_on_the_results": {"notes": ["Within 1.5 eV of the Fermi level the density of states, per eV and atom and averaged over about 0.1 eV, is highest (3.12) at −1.45 eV. It stays above half of that from −1.83 to −1.23 eV, which reaches beyond those 1.5 eV. Within 1.5 eV of the Fermi level it is lowest (0.28) at +1.15 eV.", "The rest of the states lies in shells that aren't named, such as most elements' outer s, or in no orbital, as between the atoms. At the Fermi level it is so large that the named shells are a poor description. Most metals' empty p shells aren't projected on, so their neighbours' counts and shares take in part of that weight."]}, "run_times": {"this_property": ["Our DFT code, r²SCAN single point with density of states (18 atoms, 192 k-points, 1,125-point k-mesh for the density of states): 37 s on 16 vCPUs (AMD EPYC)."]}}